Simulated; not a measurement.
{"formula": "Ag5CuF6", "space_group": "P-1", "property": "band gap", "method": {"name": "HSE06, without phonons or spin–orbit coupling", "program": "dft", "known_error": "In our tests HSE06 left no gap in two magnets that are measured to have one of about 1 eV or more."}, "notes": ["The calculation keeps the crystal's symmetry, so it could miss a gap that needs orbitals or charges to order, or atoms to pair.", "The remaining notes are on the crystal's structure and ground state.", "Without a U, r²SCAN can turn an insulating oxide or halide with moments into a metal.", "r²SCAN can give a metal moments that are too large, or that the real one lacks, and can choose the wrong order."], "caution": "The crystal's structure or ground state is in some doubt; see the notes after the results.", "structure": {"cell": {"a": 6, "b": 5.644, "c": 5.923, "alpha": 118.53, "beta": 97.28, "gamma": 101.66}, "sites": [["Ag", "1a", 0, 0, 0], ["Ag", "2i", -0.0199, 0.6302, 0.2591], ["Ag", "2i", 0.4083, 0.8273, 0.1516], ["Cu", "1h", 0.5, 0.5, 0.5], ["F", "2i", 0.3459, 0.3488, 0.1287], ["F", "2i", 0.2739, 0.6943, 0.6239], ["F", "2i", 0.2632, 0.13, 0.4951]], "relaxed_in": "r²SCAN", "starting_structure": "a calculated one from the Alexandria database"}, "values": {"band_gap_eV": 0.0, "sizes_of_the_largest_moments_within_atomic_spheres_μB": {"Cu": 0.82}}, "ground_state": {"method": "r²SCAN", "program": "dft", "energy_above_hull_meV_per_atom": 70, "band_gap_eV": 0.0, "magnetic_order": "ferromagnetic", "kind_of_order_is_decided_in_this_method": false}, "notes_on_the_results": {"notes": ["Neither spin has a gap at the Fermi level in HSE06.", "The remaining notes are on the crystal's structure and ground state.", "The crystal's relaxation moved far from the starting structure.", "The magnetic order is undecided, since the lowest states are too close to rank with confidence."]}, "run_times": {"this_property": ["HSE06 single point with band energies, 2 runs (12 atoms, 100 k-points, bands at 9 k-points, spin-polarised): 76 to 96 s each on 16 vCPUs (AMD EPYC).", "PBEsol+U single point, 2 runs (12 atoms, 18 k-points, spin-polarised): 8 s each on 4 vCPUs (AMD EPYC).", "PBEsol+U search for the lowest filling of the orbitals (12 atoms, 18 k-points, spin-polarised, light settings): 8 s on 4 vCPUs (AMD EPYC).", "Together these used 47 vCPU-minutes."]}}